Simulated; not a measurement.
{"formula": "NaY(IO3)4", "space_group": "Cc", "property": "electric field gradients and quadrupole couplings", "method": {"name": "r²SCAN+rVV10", "program": "dft", "known_error": "In our tests on 74 crystals, 83 quadrupole couplings of various elements lay typically 10% from the measured ones, and within 25% four times in five, though small ones can be far off."}, "notes": ["The gradients are for atoms at rest. Vzz is the tensor's principal value of largest size. A coupling is the size of eQVzz/h, for the isotope's tabulated quadrupole moment Q (Stone, IAEA, INDC(NDS)-0833, 2021). A site's number counts its element's sites in the structure's order.", "Spin–orbit coupling is left out, which can move the gradients at and beside I. In our tests it moved some heavy elements' by next to nothing, and Bi's in Bi₂Se₃ by over half.", "The remaining notes are on the crystal's structure and ground state.", "The gap in r²SCAN+rVV10 is typically 20 to 30% too narrow, by our tests."], "caution": "Some of these results are doubtful; see the notes after them.", "values": {"sites": {"Na1": {"Vzz_1e21_V_per_m2": 1.1, "asymmetry": 0.87, "isotope": "23Na", "quadrupole_coupling_size_MHz": 2.76, "highest_NQR_line_MHz": 1.54}, "Na2": {"Vzz_1e21_V_per_m2": -1.05, "asymmetry": 0.56, "isotope": "23Na", "quadrupole_coupling_size_MHz": 2.64, "highest_NQR_line_MHz": 1.39}, "Y1": {"Vzz_1e21_V_per_m2": -6.28, "asymmetry": 0.83}, "Y2": {"Vzz_1e21_V_per_m2": -6.23, "asymmetry": 0.77}, "I1": {"Vzz_1e21_V_per_m2": -52.3, "asymmetry": 0.01, "Vzz_axis": "at 55° to its shortest bond (to O)", "isotope": "127I", "quadrupole_coupling_size_MHz": 871, "highest_NQR_line_MHz": 261}, "I2": {"Vzz_1e21_V_per_m2": -53.4, "asymmetry": 0.07, "Vzz_axis": "at 55° to its shortest bond (to O)", "isotope": "127I", "quadrupole_coupling_size_MHz": 889, "highest_NQR_line_MHz": 266}, "I3": {"Vzz_1e21_V_per_m2": -52.8, "asymmetry": 0.1, "Vzz_axis": "at 53° to its shortest bond (to O)", "isotope": "127I", "quadrupole_coupling_size_MHz": 878, "highest_NQR_line_MHz": 263}, "I4": {"Vzz_1e21_V_per_m2": -57.6, "asymmetry": 0.01, "Vzz_axis": "at 59° to its shortest bond (to O)", "isotope": "127I", "quadrupole_coupling_size_MHz": 959, "highest_NQR_line_MHz": 288}, "I5": {"Vzz_1e21_V_per_m2": -54.1, "asymmetry": 0.07, "Vzz_axis": "at 55° to its shortest bond (to O)", "isotope": "127I", "quadrupole_coupling_size_MHz": 900, "highest_NQR_line_MHz": 270}, "I6": {"Vzz_1e21_V_per_m2": -54.2, "asymmetry": 0.09, "Vzz_axis": "along b", "isotope": "127I", "quadrupole_coupling_size_MHz": 902, "highest_NQR_line_MHz": 270}, "I7": {"Vzz_1e21_V_per_m2": -58.2, "asymmetry": 0.02, "Vzz_axis": "at 59° to its shortest bond (to O)", "isotope": "127I", "quadrupole_coupling_size_MHz": 969, "highest_NQR_line_MHz": 291}, "I8": {"Vzz_1e21_V_per_m2": -53.8, "asymmetry": 0.18, "Vzz_axis": "at 52° to its shortest bond (to O)", "isotope": "127I", "quadrupole_coupling_size_MHz": 896, "highest_NQR_line_MHz": 267}, "O1": {"Vzz_1e21_V_per_m2": 14.3, "asymmetry": 0.02, "isotope": "17O", "quadrupole_coupling_size_MHz": 8.87, "highest_NQR_line_MHz": 2.66}, "O2": {"Vzz_1e21_V_per_m2": 13.8, "asymmetry": 0.04, "isotope": "17O", "quadrupole_coupling_size_MHz": 8.57, "highest_NQR_line_MHz": 2.57}, "O3": {"Vzz_1e21_V_per_m2": 14.1, "asymmetry": 0.39, "isotope": "17O", "quadrupole_coupling_size_MHz": 8.74, "highest_NQR_line_MHz": 2.55}, "O4": {"Vzz_1e21_V_per_m2": 14.1, "asymmetry": 0.12, "isotope": "17O", "quadrupole_coupling_size_MHz": 8.74, "highest_NQR_line_MHz": 2.61}, "O5": {"Vzz_1e21_V_per_m2": 13.6, "asymmetry": 0.09, "isotope": "17O", "quadrupole_coupling_size_MHz": 8.39, "highest_NQR_line_MHz": 2.51}, "O6": {"Vzz_1e21_V_per_m2": 12.8, "asymmetry": 0.09, "isotope": "17O", "quadrupole_coupling_size_MHz": 7.92, "highest_NQR_line_MHz": 2.37}, "O7": {"Vzz_1e21_V_per_m2": 12.4, "asymmetry": 0.26, "isotope": "17O", "quadrupole_coupling_size_MHz": 7.67, "highest_NQR_line_MHz": 2.27}, "O8": {"Vzz_1e21_V_per_m2": 15.1, "asymmetry": 0.04, "isotope": "17O", "quadrupole_coupling_size_MHz": 9.36, "highest_NQR_line_MHz": 2.81}, "O9": {"Vzz_1e21_V_per_m2": 15.0, "asymmetry": 0.08, "isotope": "17O", "quadrupole_coupling_size_MHz": 9.27, "highest_NQR_line_MHz": 2.78}, "O10": {"Vzz_1e21_V_per_m2": 12.8, "asymmetry": 0.16, "isotope": "17O", "quadrupole_coupling_size_MHz": 7.95, "highest_NQR_line_MHz": 2.37}, "O11": {"Vzz_1e21_V_per_m2": 14.4, "asymmetry": 0.13, "isotope": "17O", "quadrupole_coupling_size_MHz": 8.93, "highest_NQR_line_MHz": 2.67}, "O12": {"Vzz_1e21_V_per_m2": 13.8, "asymmetry": 0.08, "isotope": "17O", "quadrupole_coupling_size_MHz": 8.52, "highest_NQR_line_MHz": 2.55}, "O13": {"Vzz_1e21_V_per_m2": 14.7, "asymmetry": 0.31, "isotope": "17O", "quadrupole_coupling_size_MHz": 9.1, "highest_NQR_line_MHz": 2.68}, "O14": {"Vzz_1e21_V_per_m2": 15.1, "asymmetry": 0.09, "isotope": "17O", "quadrupole_coupling_size_MHz": 9.34, "highest_NQR_line_MHz": 2.8}, "O15": {"Vzz_1e21_V_per_m2": 14.4, "asymmetry": 0.19, "isotope": "17O", "quadrupole_coupling_size_MHz": 8.9, "highest_NQR_line_MHz": 2.65}, "O16": {"Vzz_1e21_V_per_m2": 14.2, "asymmetry": 0.2, "isotope": "17O", "quadrupole_coupling_size_MHz": 8.79, "highest_NQR_line_MHz": 2.62}, "O17": {"Vzz_1e21_V_per_m2": 15.0, "asymmetry": 0.09, "isotope": "17O", "quadrupole_coupling_size_MHz": 9.31, "highest_NQR_line_MHz": 2.79}, "O18": {"Vzz_1e21_V_per_m2": 14.9, "asymmetry": 0.23, "isotope": "17O", "quadrupole_coupling_size_MHz": 9.22, "highest_NQR_line_MHz": 2.74}, "O19": {"Vzz_1e21_V_per_m2": 13.4, "asymmetry": 0.14, "isotope": "17O", "quadrupole_coupling_size_MHz": 8.32, "highest_NQR_line_MHz": 2.48}, "O20": {"Vzz_1e21_V_per_m2": 14.1, "asymmetry": 0.17, "isotope": "17O", "quadrupole_coupling_size_MHz": 8.75, "highest_NQR_line_MHz": 2.61}, "O21": {"Vzz_1e21_V_per_m2": 13.0, "asymmetry": 0.1, "isotope": "17O", "quadrupole_coupling_size_MHz": 8.05, "highest_NQR_line_MHz": 2.41}, "O22": {"Vzz_1e21_V_per_m2": 15.5, "asymmetry": 0.05, "isotope": "17O", "quadrupole_coupling_size_MHz": 9.59, "highest_NQR_line_MHz": 2.87}, "O23": {"Vzz_1e21_V_per_m2": 15.2, "asymmetry": 0.09, "isotope": "17O", "quadrupole_coupling_size_MHz": 9.39, "highest_NQR_line_MHz": 2.81}, "O24": {"Vzz_1e21_V_per_m2": 12.0, "asymmetry": 0.16, "isotope": "17O", "quadrupole_coupling_size_MHz": 7.45, "highest_NQR_line_MHz": 2.22}}}, "structure": {"cell": {"a": 31.014, "b": 5.516, "c": 12.486, "beta": 91.02}, "sites": [["Na", "4a", 0.0004, 0.231, -0.0031], ["Na", "4a", 0.0747, 0.2767, 0.4049], ["Y", "4a", 0.1635, 0.1905, 0.7986], ["Y", "4a", 0.46, 0.2882, 0.7945], ["I", "4a", 0.0445, 0.2538, 0.752], ["I", "4a", 0.1019, 0.1994, 0.0916], ["I", "4a", 0.1828, 0.2967, 0.5063], ["I", "4a", 0.242, 0.2601, 0.2014], ["I", "4a", 0.2807, 0.1792, 0.9304], ["I", "4a", 0.3436, 0.3093, 0.6593], ["I", "4a", 0.3823, 0.2465, 0.3856], ["I", "4a", 0.439, 0.1941, 0.0884], ["O", "4a", 0.0148, 0.4971, 0.8158], ["O", "4a", 0.0228, 0.0138, 0.8377], ["O", "4a", 0.0638, 0.4481, 0.0955], ["O", "4a", 0.0627, 0.0192, 0.5462], ["O", "4a", 0.0936, 0.3273, 0.83], ["O", "4a", 0.1056, 0.1048, 0.2325], ["O", "4a", 0.1463, 0.0906, 0.4331], ["O", "4a", 0.1507, 0.3327, 0.6264], ["O", "4a", 0.1616, 0.4291, 0.9476], ["O", "4a", 0.1963, 0.0579, 0.1715], ["O", "4a", 0.2146, 0.469, 0.2897], ["O", "4a", 0.2303, 0.0541, 0.8748], ["O", "4a", 0.2386, 0.4355, 0.0778], ["O", "4a", 0.2835, 0.0038, 0.5506], ["O", "4a", 0.3056, 0.4714, 0.7419], ["O", "4a", 0.3164, 0.0057, 0.8455], ["O", "4a", 0.3424, 0.5002, 0.5414], ["O", "4a", 0.3848, 0.054, 0.5044], ["O", "4a", 0.3926, 0.4381, 0.7219], ["O", "4a", 0.4076, 0.0387, 0.2921], ["O", "4a", 0.4305, 0.4279, 0.417], ["O", "4a", 0.461, 0.0914, 0.6358], ["O", "4a", 0.4708, 0.1717, 0.9691], ["O", "4a", 0.4749, 0.4021, 0.1635]], "relaxed_in": "r²SCAN+rVV10", "starting_structure": "a measured one from the Crystallography Open Database"}, "ground_state": {"method": "r²SCAN+rVV10", "program": "dft", "energy_above_hull_meV_per_atom": 0, "magnetic_order": "none"}, "notes_on_the_results": {"notes": ["By Löwdin's projections, I4's p orbital along the axis of Vzz holds 1.16 electrons, and the two across it 0.83 each on average; I6's p orbital along the axis of Vzz holds 1.16 electrons, and the two across it 0.84 each on average; I7's p orbital along the axis of Vzz holds 1.16 electrons, and the two across it 0.83 each on average. These counts move charge from anions to cations, so they compare only between sites with like neighbours, and to about 0.03 electron. In our tests such counts followed large changes of a gradient, but not always those of about 10%.", "Where the asymmetry is near 1, Vzz's sign and axis say little."]}, "run_times": {"this_property": ["r²SCAN+rVV10 single point with electric field gradients (72 atoms, 40 k-points): 2.6 min on 16 vCPUs (Intel Xeon).", "r²SCAN+rVV10 single point (72 atoms, 40 k-points): 5.6 min on 16 vCPUs (Intel Xeon).", "Together these used 2.2 vCPU-hours."]}}